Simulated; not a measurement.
{"formula": "KBrCl6", "space_group": "C2/m", "property": "effective masses", "method": {"name": "r²SCAN+rVV10 without spin–orbit coupling or phonons, as the bare bands' conductivity masses, averaged over each edge's carriers at 300 K", "program": "The DFT code and BoltzTraP2 26.3.1", "known_error": "In our tests against HSE06 with spin–orbit coupling, r²SCAN's mean masses were 8% off for the electrons of 12 semiconductors and 13% off for the holes of nine, which were mostly too light."}, "notes": ["A carrier's mass is the harmonic mean over directions.", "The distance to the next band is the least at one k-point, among the states within 0.1 eV of the edge.", "Values are capped at 50 mₑ. A heavier mass is only rough, and the interpolation's noise can make it far too light.", "Coordinates of k are in the reciprocal axes of the conventional cell.", "The remaining notes are on the crystal's structure and ground state.", "The gap of a halide in r²SCAN+rVV10 is typically 25 to 35% too narrow, by our tests."], "values": {"electron_mass_mₑ": 0.91, "electron_masses_by_direction_mₑ": {"along b": 0.6, "at 23° from the normal to the ab plane": 0.61, "at 6° from [10−1]": "over 50"}, "electron_density_of_states_mass_mₑ": 3.5, "effective_density_of_conduction_states_at_300_K_per_cm3": 1.6e+20, "conduction_bottom_at": "zone-boundary point k = (0, 1, 0)", "distance_to_the_next_conduction_band_eV": 0.12, "hole_mass_mₑ": 2.1, "hole_masses_by_direction_mₑ": {"at 11° from [101]": 1.7, "along b": 2.0, "at 9° from [10−1]": 3.0}, "hole_density_of_states_mass_mₑ": 4.1, "effective_density_of_valence_states_at_300_K_per_cm3": 2.1e+20, "valence_top_at": "near k = (0.46, 0, 0.26)", "distance_to_the_next_valence_band_eV": 0.01}, "structure": {"cell": {"a": 7.789, "b": 11.472, "c": 5.577, "beta": 106.55}, "sites": [["K", "2a", 0, 0, 0], ["Br", "2d", 0, 0.5, 0.5], ["Cl", "4i", 0.2104, 0, 0.572], ["Cl", "8j", 0.1815, 0.3051, 0.8626]], "relaxed_in": "r²SCAN+rVV10", "starting_structure": "a calculated one from the Alexandria database"}, "ground_state": {"method": "r²SCAN+rVV10", "program": "dft", "energy_above_hull_meV_per_atom": 45, "magnetic_order": "none"}, "notes_on_the_results": {"notes": ["Electrons, whose edge lies at the zone-boundary point k = (0, 1, 0): 0.60 mₑ along b, 0.61 at 23° from the normal to the ab plane and 92 at 6° from [10−1], with a harmonic mean of 0.91. Their density-of-states mass, with all bands and valleys, is 3.50 mₑ. At the edge's own wavevector, the next band lies 0.15 eV higher. Among the states within 0.1 eV of the edge, that vertical distance falls to about 0.12 eV."]}, "run_times": {"this_property": ["r²SCAN+rVV10 single point with band energies, 5 runs (8 atoms, 45 k-points): from 6 s (bands at 76 k-points) to 12 s (bands at 320 k-points) on 16 vCPUs (Intel Xeon), summing to 42 s.", "r²SCAN+rVV10 single point with band energies (8 atoms, 45 k-points, bands at 1 k-point): 7 s on 4 vCPUs (Intel Xeon).", "BoltzTraP2, band interpolation and Boltzmann transport (8 atoms, 6 bands, 602 irreducible k-points): 6 s on 4 vCPUs (Intel Xeon).", "Together these used 12 vCPU-minutes."]}}